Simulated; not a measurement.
{"formula": "InVSe2", "space_group": "P-6m2", "property": "phonon-limited electrical resistivity", "method": {"name": "An attempt at harmonic phonons and their coupling to each spin's electrons by linear response in PBEsol, without spin–orbit coupling", "program": "dft", "known_error": "It leaves out magnons and disorder of the spins, and in our tests it gave 0.24 to 0.79 times the measured resistivities of seven magnets that are ordered at 300 K, and Fe's current a polarisation of 21%, against 77% measured in a film (arXiv:2412.20531)."}, "notes": ["It's in PBEsol since we don't run r²SCAN's linear response on magnets.", "The remaining notes are on the crystal's structure and ground state.", "Without a U, r²SCAN can turn an insulating sulfide or selenide with moments into a metal, as r²SCAN did GaV₄S₈ in our tests, though most such metals had no gap in HSE06 either.", "r²SCAN can give a metal moments that are too large, or that the real one lacks, and can choose the wrong order."], "caution": "The crystal's structure or ground state is in some doubt; see the notes after the results.", "values": {"resistivity_300K_microohm_cm": null}, "structure": {"cell": {"a": 3.375, "c": 9.164}, "sites": [["In", "1a", 0, 0, 0], ["V", "1d", "1/3", "2/3", 0.5], ["Se", "2g", 0, 0, 0.3305]], "relaxed_in": "r²SCAN", "starting_structure": "a calculated one, made by putting other elements into a structure from the Materials Project or the Crystallography Open Database and relaxing it with the learned potential PET-OMat"}, "ground_state": {"method": "r²SCAN", "program": "dft", "energy_above_hull_meV_per_atom": 180, "magnetic_order": "antiferromagnetic"}, "notes_on_the_results": {"notes": ["No value is given. PBEsol loses its moments, so the response would be of another state than the ground state's. Either state may be the real one.", "The remaining notes are on the crystal's structure and ground state.", "In its magnetic order, a distortion strains the crystal by up to 0.4% and shifts atoms by up to 0.03 Å, which is averaged out in the structure that is given."]}, "run_times": {"this_property": ["PBEsol single point (16 atoms, 40 k-points, spin-polarised): 14 s on 4 vCPUs (AMD EPYC).", "PBEsol single point, 2 runs (16 atoms, 300 k-points): 17 s and 19 s (spin-polarised) on 16 vCPUs.", "PBEsol relaxation (16 atoms, 144 k-points, 8 steps): 35 s on 16 vCPUs (Intel Xeon).", "Together these used 20 vCPU-minutes."]}}